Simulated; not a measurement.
{"formula": "Au4Zn3Ga", "space_group": "I4/mmm", "property": "optical response and colour of a metal", "method": {"name": "r²SCAN", "program": "dft", "known_error": "In our tests on 21 metals, its reflectance near 633 nm missed the measured one by 4 percentage points in the median, but by 19 to 28 in copper, TiN and AuAl₂, and in an earlier test by 38 in VN."}, "notes": ["The spectrum is that of independent particles, without local fields or spin–orbit coupling. The free electrons' damping isn't calculated, but taken as 0.1 eV. The transitions between bands are smeared by 0.1 eV, and their lifetimes, which would smooth peaks and dips, are left out.", "A reflectance is a flat surface's at normal incidence, and the colour is that of its mirror reflection in daylight. They and ε are means over polarisations. The film is free-standing and has that mean ε, and the sunlight is AM1.5G. The sphere is far smaller than the wavelength, and a value for a range is a mean over photon energy. The dip is the lowest clear local minimum from 390 to 750 nm, and its place is only rough.", "r²SCAN puts the filled d bands of Au too high, so any transitions from them begin too low, in a true metal by some tenths of an eV.", "The lowest plasmon is taken as the first energy at which ε₁ rises through zero with an ε₂ under 2, or under 5 if that zero is sharp. The strongest peak of energy loss can lie far higher. Over 8 eV ε₁ often grazes zero, so the plasmon can be many eV wide, and another zero could have counted. Its energy hasn't been tested against measurement."], "structure": {"cell": {"a": 4.419, "c": 13.009}, "sites": [["Au", "8g", 0, 0.5, 0.1262], ["Zn", "2a", 0, 0, 0], ["Zn", "4e", 0, 0, 0.2484], ["Ga", "2b", 0, 0, 0.5]], "relaxed_in": "r²SCAN", "starting_structure": "a calculated one from the Alexandria database"}, "values": {"unscreened_plasma_energy_of_free_electrons_eV": 8.2, "least_unscreened_plasma_energy_over_polarisations_eV": 7.3, "polarisation_of_plasmon_and_onset": "across c", "lowest_plasmon_eV": 11.63, "interband_onset_eV": null, "reflectance_percent": {"450 nm": 71, "550 nm": 72, "633 nm": 74, "650 nm": 75}, "permittivity_at_633_nm": {"ε1": -18, "ε2": 19}, "dip_in_reflectance": {"wavelength_nm": 470, "reflectance_percent": 70}, "interband_ε2": {"0.5 eV": 95, "0.75 eV": 33, "1 eV": 21, "1.25 eV": 21, "1.5 eV": 20, "2 eV": 17, "3 eV": 9.2, "5 eV": 3.1}, "plasmonic_quality_−ε1/ε2_at_633_nm": 0.97, "colour_CIELAB": {"L*": 88, "a*": 1, "b*": 1, "C*": 1}, "sunlight_absorbed_by_an_opaque_piece_percent": 20, "daylight_through_a_10_nm_film_percent": 21, "width_of_hyperbolic_range_eV": 0.0, "absorption_of_a_small_sphere_in_water_um2_per_um3": {"400 to 700 nm": 12, "700 to 1350 nm": 2.4}, "mean_interband_ε2_from_800_to_2500_nm": 31}, "ground_state": {"method": "r²SCAN", "program": "dft", "energy_above_hull_meV_per_atom": 62, "magnetic_order": "none"}, "notes_on_the_results": {"notes": ["The free electrons' plasma energy is 8.20 eV (8.6 across c and 7.3 along c). The plasmon is given for light polarised across c, where the crystal conducts best. That polarisation's ε₁ first rises through zero at 5.70 eV, but with an ε₂ of 3.5 that is too damped to count as a plasmon. With such a loss a zero counts only if its width is under a fifth of its energy, and this one's width is 4.61 eV. The lowest zero that is sharp, or has little loss, is the plasmon at 11.63 eV.", "Up to 8 eV, the mean ε₂ of the transitions between bands has a local peak of 4.6 at 7.3 eV. For light polarised across c, the ε₂ of the transitions between bands is already over 1 at 0.3 eV, the lowest energy that is looked at, so no onset is given. A clear window, in which it stays under 1 just above the plasmon, is looked for only where the plasmon lies under 5 eV.", "Between 0.5 and 5 eV, a small sphere of it in water absorbs with its most prominent peak at 4.44 eV, where its cross-section for each volume is 145 μm² per μm³ and ε is −3.5 + 3.1i for the polarisation that absorbs most. The sphere's plasmon needs ε₁ near −3.5 and a small ε₂.", "From 7.20 eV to 7.35 eV, ε₁ is negative for one polarisation and positive for another, and that is the widest of several such stretches. But to count as hyperbolic it has to be larger in size than ε₂ in both, and no such range is 0.05 eV wide. Within that stretch it comes nearest at 7.27 eV, where ε is −0.15 + 4.7i across c and 0.14 + 4.5i along c."]}, "run_times": {"this_property": ["r²SCAN single point with independent-particle optics (8 atoms, 512 k-points, 103 bands, k·p interpolation between the k-points): 85 s on 4 vCPUs (AMD EPYC)."]}}